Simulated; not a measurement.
{"step": "MoH(Cp)* → Mo(Cp)* + H*", "abbreviations": {"Cp": "cyclopentadienyl, C5H5"}, "face": "Mo(111)", "about": "Part of a network of reactions for the thermal atomic layer deposition of Mo on itself. The slab was cut from the crystal at rev-vdW-DF2's lattice (a = 3.149 Å), and is 9.7 Å thick, with its lowest 50% of atoms held. In rev-vdW-DF2 its surface energy is 8% above that of the lowest face that was tried, (110). In rev-vdW-DF2's tests of this slab with Cl, CO and an adatom, a finer k-mesh than the energies' moved an energy of adsorption by up to 0.03 eV (1.5%), a wider cell (where the site was the same) by 0.010 eV (0.6%), and more held layers by 0.06 eV (3.7%), where the percentages are of those energies' mean size.", "method": "Plane-wave PAW DFT in our DFT code. rev-vdW-DF2 made the structures and vibrations, from starts that learned potentials proposed, and r²SCAN+rVV10, optB88-vdW and RPBE are single points on those structures. optB88-vdW is close kin to rev-vdW-DF2, so their agreement shows little, and RPBE has no dispersion, so it binds large fragments too weakly. A star marks what is adsorbed. Each fragment is alone in its cell on a clean face, where a film that grows is crowded and rough. Energies are electronic, with no zero-point energy unless they say so. The slab is Mo84, with its lowest 42 atoms held, in a cell of 1.20 nm² by 27.5 Å, with a dipole correction. Its k-mesh is 2×2 shifted for structures and 3×3 shifted for energies, which are extrapolated from a Gaussian smearing of 0.2 eV. Each energy had a search for lower electronic states. rev-vdW-DF2's also tested for a magnet, and the other methods have spin only where it found one. Wavenumbers are with the slab held still, so by the reduced mass the stretch of a bond to one of its atoms is too low, by up to about half where that atom is much the lighter. Reactants and products are each at their lowest found, and apart, from runs that aren't among those timed here. Atoms count as bonded within 1.22 times the sum of their covalent radii plus 0.1 Å, and hollows of different stacking aren't told apart.", "search": "The learned potential PET-MAD began 18 scans and 40 guesses with the bonds half made, and refined the lowest, which it also tried at 24 other places. Another learned potential climbed from 32 copies of the lowest tops. DFT tried 3 of the lowest paths, and a lower one may exist. Moves between sites and conformers are taken to be faster than the step. One calculator jumped between all these structures, which is the likely cause of any warning on its trajectory's energy.", "known_errors": ["Against 15 barriers of small molecules on Ru, Rh, Ir and NiAl, derived from measurements (three are those of functionals that match molecular beams, one of them RPBE), the mean absolute error was 0.41 eV (46% of the mean size) in rev-vdW-DF2, 0.50 (55%) in r²SCAN+rVV10, 0.35 (39%) in optB88-vdW and 0.16 (18%) in RPBE. On average rev-vdW-DF2 put the 7 from the gas 0.56 eV (77%) too low, the 5 splittings on the surface 0.29 eV (31%) too low and the 3 recombinations 0.28 eV (22%) too high. In rev-vdW-DF2, 29 differences between them of over 0.2 eV (0.87 on average) were 58% off, and 86% had the right sign. So rev-vdW-DF2 missed our pass mark (0.2 eV and 25%, with differences under 50% off and 85% right in sign). RPBE met it. Trends between faces are barely tested. No measured case had a halogen, a precursor or a large ligand, or was on Mo or a silicide.", "In all 26 whole reactions that were checked against tabulated enthalpies (of metal halides, carbonyls and RuO₄), all four methods put the way from the gaseous precursor to the film too far uphill, by a mean 1.6 to 1.9 eV a molecule (47% to 57% of the mean size). Their spread doesn't show this error, and how it's shared among the steps is unknown.", "A random 162 steps were searched again on PET-MAD alone, about three times as hard and from another seed. In rev-vdW-DF2 its top was over 0.1 eV lower (about 14% of a typical barrier) in 24, and that much higher in 11. Only 10 of the lower ones were converged saddles that lead to the products, and those were at most 0.5 eV lower.", "As a test of the program alone, VASP made r²SCAN+rVV10 single points on the same structures for 1099 steps of smaller fragments without spin. Its barriers differed from our DFT code's by a mean 0.004 eV (0.6% of their mean size), and by at most 0.03."], "outcome": "The top is a saddle that was converged on DFT's forces, with a negative curvature along its mode. DFT relaxations from its two sides gave the structures before and after it. Those could stop at 0.05 eV/Å, so either may be a shelf and no true minimum.", "top_above_the_reactants_eV": {"rev-vdW-DF2": 0.13, "r²SCAN+rVV10": 0.15, "optB88-vdW": 0.12, "RPBE": 0.13, "range": "0.03 eV, 23% of their mean size (0.03 eV without RPBE)"}, "reaction_energy_eV": {"rev-vdW-DF2": -0.13, "r²SCAN+rVV10": -0.15, "optB88-vdW": -0.16, "RPBE": -0.19, "range": "0.06 eV, 38% of their mean size (0.03 eV without RPBE)", "signs": "agree"}, "rates": {"about": "By transition-state theory, at kT/h over the highest in free energy of the top and the two sides, with no tunnelling, diffusion or count of equivalent paths. Where two fragments meet, a constant is per site, and is to be multiplied by both coverages. The adsorbate's atoms vibrate harmonically on a rigid slab, with imaginary modes and those under 50 cm⁻¹ raised to that, which understates the entropy of what is loosely bound.", "°C": [200, 300, 400], "forward": {"rev-vdW-DF2_zero_point_change_to_the_top_eV": -0.04, "rev-vdW-DF2_prefactor_over_the_top_at_300_°C_per_s": "9.0e+12", "log10_rate_constant_per_s": {"rev-vdW-DF2": [11.9, 12.1, 12.3], "r²SCAN+rVV10": [11.7, 12.0, 12.1], "optB88-vdW": [12.0, 12.2, 12.4], "RPBE": [11.9, 12.2, 12.3], "range": [0.3, 0.2, 0.3], "range_without_RPBE": [0.3, 0.2, 0.3]}}, "backward": {"rev-vdW-DF2_zero_point_change_to_the_top_eV": -0.02, "rev-vdW-DF2_prefactor_over_the_top_at_300_°C_per_s": "4.1e+12", "log10_rate_constant_per_s": {"rev-vdW-DF2": [10.0, 10.5, 10.8], "r²SCAN+rVV10": [9.6, 10.1, 10.5], "optB88-vdW": [9.8, 10.3, 10.7], "RPBE": [9.4, 10.0, 10.4], "range": [0.6, 0.5, 0.4], "range_without_RPBE": [0.4, 0.4, 0.3]}}}, "in_rev-vdW-DF2": {"apart": {"MoH(Cp)*": "Mo to 7 Mo; H to 2 Mo", "Mo(Cp)*": "Mo to 7 Mo", "H*": "H to 2 Mo"}, "along_the_path": {"before": {"eV_against_the_top_on_the_structures_mesh": -0.12, "parting_Mo1–H12_Å": 1.93, "bonded": "Mo to 7 Mo; H to 2 Mo"}, "top": {"eV_against_the_top_on_the_structures_mesh": 0.0, "parting_Mo1–H12_Å": 2.56, "bonded": "Mo to 7 Mo; H to 2 Mo"}, "after": {"eV_against_the_top_on_the_structures_mesh": -0.16, "parting_Mo1–H12_Å": 3.85, "bonded": "Mo to 7 Mo; H to 3 Mo"}}, "at_the_top": {"bonds_to_the_slab_Å": {"Mo1–Mo(s)": [2.59, 2.65, 2.75, 2.79, 3.05, 3.09, 3.13], "H12–Mo(s)": [1.88, 1.95]}, "own_bonds_Å": {"Mo1–C2": 2.37, "Mo1–C4": 2.32, "C2–C4": 1.43, "Mo1–C6": 2.35, "C4–C6": 1.44, "Mo1–C8": 2.37, "C6–C8": 1.43, "Mo1–C10": 2.38, "C2–C10": 1.42, "C8–C10": 1.43}, "bader_charge_e": -0.42, "bader_charges_e": {"Mo1": 0.43, "C2": -0.12, "C4": -0.19, "C6": -0.13, "C8": -0.14, "C10": -0.13}, "work_function_eV": {"clean": 4.27, "with_it": 3.93}, "d_band_centre_of_the_bonded_atoms_when_clean_eV": -0.17, "largest_move_of_a_slab_atom_Å": 0.14, "wavenumbers_cm-1": "316i 43 54 69 134 148 169 314 330 334 572 575 769 773 786 803 811 857 862 956 979 986 1036 1044 1091 1234 1311 1331 1342 1395 1400 3032 3128 3138 3145 3152", "structure_Å": "Mo1 0.00 0.00 1.02; C2 0.67 1.08 3.01; H3 1.45 1.84 3.01; C4 -0.72 1.32 2.79; H5 -1.21 2.30 2.73; C6 -1.40 0.06 2.90; H7 -2.47 -0.09 2.84; C8 -0.42 -0.95 3.15; H9 -0.61 -2.01 3.30; C10 0.86 -0.31 3.21; H11 1.81 -0.81 3.40; H12 1.62 -1.99 1.01; Mo(s) 0.05 -0.05 -1.58; Mo(s) 1.76 1.89 -0.69; Mo(s) -2.48 0.44 -0.70; Mo(s) 0.90 -2.50 -0.65; Mo(s) -1.66 -1.98 0.06; Mo(s) -0.79 2.35 0.07; Mo(s) 2.57 -0.57 0.07"}}, "run_times": ["a search for a fragment's poses with the learned potential PET-MAD (96 atoms): 1,213 s on 16 vCPUs (Intel Xeon).", "a search for a step's saddles with the learned potential PET-MAD (96 atoms): 402 s on 16 vCPUs (AMD EPYC).", "rev-vdW-DF2 search for a saddle and its ends in our DFT code, with the learned potential PET-MAD choosing the steps, 2 runs (96 atoms): 2,458 to 2,732 s each on 16 vCPUs (Intel Xeon).", "rev-vdW-DF2 relaxation of a slab in our DFT code (84 atoms): 71 s on 16 vCPUs (Intel Xeon).", "rev-vdW-DF2 single point on a slab in our DFT code, with a search for lower electronic states, 3 runs (84 to 96 atoms): 73 to 595 s each on 16 vCPUs (AMD EPYC, Intel Xeon).", "r²SCAN+rVV10 single point on a slab in our DFT code, with a search for lower electronic states, 2 runs (84 to 96 atoms): 217 to 220 s each on 16 vCPUs (AMD EPYC).", "optB88-vdW single point on a slab in our DFT code, with a search for lower electronic states, 2 runs (84 to 96 atoms): 70 to 203 s each on 16 vCPUs (AMD EPYC, Intel Xeon).", "RPBE single point on a slab in our DFT code, with a search for lower electronic states, 2 runs (84 to 96 atoms): 80 to 87 s each on 16 vCPUs (AMD EPYC).", "searches for saddles and their ends with a learned potential, and not DFT (96 atoms): 32 s on one shared H100.", "rev-vdW-DF2 force constants of an adsorbate by finite differences in our DFT code, 2 runs (96 atoms): 1,139 to 1,196 s each on 16 vCPUs (AMD EPYC, Intel Xeon)."]}